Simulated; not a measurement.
{"formula": "Al2VO5", "space_group": "Cmcm", "property": "quasiparticle band gap", "method": {"name": "G₀W₀ from r²SCAN, without phonons or spin–orbit coupling, but for the values that name the coupling", "program": "VASP 6.6.1", "known_error": "In our tests on 16 magnetic insulators of 3d metals, G₀W₀ from r²SCAN missed the measured gap, mostly an optical one, by 0.35 eV on average and by 1.1 at worst, and was usually too narrow, but in one more, which r²SCAN leaves nearly without a gap, it was 2.3 eV too narrow. Our tests of G₀W₀ on magnets broadened the response by 0.4 eV, and not by 0.1 as here, and didn't use VASP's spectral method."}, "notes": ["The d orbitals of V are filled as in the ground state, but neither r²SCAN nor G₀W₀ has a U.", "VASP gives the quasiparticle levels, in the ground state's magnetic order, and our own scripts extrapolate them in k-points and basis and interpolate them between k-points.", "Coordinates of k are in the reciprocal axes of the conventional cell.", "The remaining notes are on the crystal's structure and ground state.", "r²SCAN+U can choose the wrong magnetic order, or give one to a crystal that really has none.", "A U can give moments to a compound with one d electron that really has none, as it does the metal SrVO₃, and VO₂, whose ions really pair."], "caution": "Some of these results are doubtful; see the notes after them.", "structure": {"cell": {"a": 3.546, "b": 9.329, "c": 9.71}, "sites": [["Al", "8f", 0, 0.1411, 0.0552], ["V", "4c", 0, 0.8209, 0.25], ["O", "4c", 0, 0.2468, 0.25], ["O", "8f", 0, 0.0451, 0.6158], ["O", "8f", 0, 0.3122, 0.569]], "relaxed_in": "r²SCAN+U (U = 1 eV on V)", "starting_structure": "a calculated one from the Alexandria database"}, "values": {"band_gap_eV": 1.11, "gap_type": "direct, or nearly so", "valence_top_at": "zone-boundary point k = (0, 1, 0)", "conduction_bottom_at": "zone-boundary point k = (0, 1, 0)", "least_direct_gap_eV": 1.11, "numerical_error_eV": 0.08, "band_gap_with_spin_orbit_eV": 1.11, "band_gap_in_r²SCAN_eV": 0.28, "distance_between_the_two_spins'_valence_tops_eV": 2.7, "distance_between_the_two_spins'_conduction_bottoms_eV": 0.78, "quasiparticle_weight_at_valence_top": 0.6, "quasiparticle_weight_at_conduction_bottom": 0.61}, "ground_state": {"method": "r²SCAN+U", "program": "our DFT code", "energy_above_hull_meV_per_atom": 41, "band_gap_eV": 0.69, "magnetic_order": "ferromagnetic", "kind_of_order_is_decided_in_this_method": false}, "notes_on_the_results": {"notes": ["Both edges belong to the majority spin.", "Other k-points, in another valley or along a flat band, lie so near an edge in energy that whether the gap is direct is too close to tell.", "The valence top of the majority spin lies 2.70 eV above the other spin's, and the conduction bottom of the majority spin lies 0.78 eV below the other spin's. The two bottoms lie 0.86 eV apart in r²SCAN+U and 0.72 eV apart in r²SCAN.", "By their charge within the atoms' spheres, the states at the top are 71% V d and 14% O p, and those at the bottom 73% V d and 12% O p. Those at the other spin's bottom are 77% V d. In these runs r²SCAN's own gap is 0.28 eV, and these two states lie 0.39 eV apart in it. The electrons' permittivity ε∞, in the RPA on r²SCAN's orbitals, is 4.7 on the finest mesh, and 5.0 on the one before. The quasiparticles' weights Z are 0.60 at the top and 0.61 at the bottom.", "Convergence: meshes of 5 and 24 k-points, with the screening and the empty bands cut off at 100 eV, put the two edge states 1.12 eV apart. Extrapolating the mesh changes that by −0.01 eV, and extrapolating the basis by 0.00 eV. These steps are numerical, and only their sum is G₀W₀'s gap. The basis's effect was found on a coarse mesh, with cutoffs of up to 350 eV, and carried to these states by a fit on their orbitals. The gap's numerical error is about ±0.08 eV, mostly from the basis. The error of the conduction bottoms' distance is about ±0.07 eV.", "With spin–orbit coupling and the spins along c, the gap is 1.11 eV and the two spins' conduction bottoms lie 0.78 eV apart. The shifts are those of like states in PBEsol+U, at the edges' k-points and others near them in energy. They are found in a fixed potential, so any reordering of the d orbitals is left out. Self-consistent r²SCAN+U was tried first, but didn't finish, or didn't reach this state or find its like levels.", "With a weight Z as low as 0.60 the one-step correction is unreliable, which the numerical error doesn't cover.", "The main G₀W₀ runs broaden the response by 0.1 eV, on 512 frequencies, and find the self-energy by VASP's spectral method, with their GW step on an unpatched build. Those for the basis's effect, of which only the differences are used, broaden it by 0.4 eV, on 128, with the same method and build. The numerical error has no term for either broadening, which can leave the gap too wide where the starting gap is narrow.", "The remaining notes are on the crystal's structure and ground state.", "The magnetic order is undecided, since the lowest states are too close to rank with confidence.", "The gap depends on the order: in r²SCAN+U and on the same k-points, another state, with opposed spins and no net moment, has a gap that is 0.11 eV wider."]}, "run_times": {"this_property": ["Our DFT code, r²SCAN+U single point with band energies (16 atoms, 320 k-points, bands at 8 k-points, spin-polarised): 11 s on 16 vCPUs (AMD EPYC)."]}}